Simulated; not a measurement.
{"formula": "C21H48N3NaZn", "space_group": "P1", "property": "band gap", "method": {"name": "HSE06, without phonons or spin–orbit coupling, but for the values that name the coupling", "program": "dft", "known_error": "In our tests on crystals of molecules or rare-gas atoms, HSE06's gap was 2 to 4.6 eV narrower than our G₀W₀'s and 3.8 narrower than one measured band gap, though 0.3 above one edge of absorption."}, "notes": ["Coordinates of k are in the reciprocal axes of the conventional cell."], "values": {"band_gap_eV": 4.02, "gap_type": "direct", "valence_top_at": "Γ", "conduction_bottom_at": "Γ", "least_direct_gap_eV": 4.02, "band_gap_with_spin_orbit_eV": 4.02}, "structure": {"cell": {"a": 8.084, "b": 9.426, "c": 9.52, "alpha": 61.42, "beta": 78.82, "gamma": 74.48}, "sites": [["Na", "1a", 0.0123, 0.0036, -0.0059], ["Zn", "1a", 0.2472, 0.6098, 0.1367], ["C", "1a", 0.0321, 0.9282, 0.3689], ["C", "1a", 0.118, 0.3389, 0.7725], ["C", "1a", 0.157, 0.7976, 0.3264], ["C", "1a", 0.1682, 0.2854, 0.3873], ["C", "1a", 0.2888, 0.9042, 0.8096], ["C", "1a", 0.3239, 0.8556, 0.2437], ["C", "1a", 0.3274, 0.6353, 0.8104], ["C", "1a", 0.3204, 0.3676, 0.2952], ["C", "1a", 0.3509, 0.7191, 0.9063], ["C", "1a", 0.4361, 0.2612, 0.2195], ["C", "1a", 0.4225, 0.365, 0.4163], ["C", "1a", 0.5431, 0.6895, 0.9215], ["C", "1a", 0.6182, 0.0963, 0.916], ["C", "1a", 0.7895, 0.8182, 0.3523], ["C", "1a", 0.7846, 0.2905, 0.7153], ["C", "1a", 0.7977, 0.0337, 0.7147], ["C", "1a", 0.8079, 0.3758, 0.8086], ["C", "1a", 0.8535, 0.6425, 0.2087], ["C", "1a", 0.8626, 0.8737, 0.4495], ["C", "1a", 0.9256, 0.6932, 0.3102], ["C", "1a", 0.9639, 0.3808, -0.0058], ["N", "1a", 0.0808, 0.7565, 0.2271], ["N", "1a", 0.7804, 0.1151, 0.816], ["N", "1a", 0.9687, 0.306, 0.8894], ["H", "1a", 0.0855, 0.3353, 0.05], ["H", "1a", 0.0921, 0.9532, 0.4464], ["H", "1a", 0.1078, 0.4716, 0.6914], ["H", "1a", 0.0936, 0.2738, 0.3103], ["H", "1a", 0.0797, 0.3547, 0.4457], ["H", "1a", 0.1331, 0.2749, 0.6995], ["H", "1a", 0.1539, 0.9363, 0.782], ["H", "1a", 0.1885, 0.6874, 0.4427], ["H", "1a", 0.1922, 0.6584, 0.7887], ["H", "1a", 0.2342, 0.2954, 0.8358], ["H", "1a", 0.2122, 0.1592, 0.4815], ["H", "1a", 0.3006, 0.9672, 0.1292], ["H", "1a", 0.3051, 0.9735, 0.8698], ["H", "1a", 0.3633, 0.9531, 0.692], ["H", "1a", 0.3697, 0.2533, 0.1342], ["H", "1a", 0.3825, 0.8861, 0.3173], ["H", "1a", 0.3487, 0.4396, 0.4759], ["H", "1a", 0.3727, 0.5013, 0.8717], ["H", "1a", 0.4, 0.6813, 0.6911], ["H", "1a", 0.4177, 0.7612, 0.2183], ["H", "1a", 0.4601, 0.2376, 0.5115], ["H", "1a", 0.4787, 0.1332, 0.3118], ["H", "1a", 0.5527, 0.3084, 0.1553], ["H", "1a", 0.5076, 0.1532, 0.8415], ["H", "1a", 0.5418, 0.4105, 0.3601], ["H", "1a", 0.5693, 0.7552, 0.9808], ["H", "1a", 0.5988, 0.5591, 0.991], ["H", "1a", 0.6155, 0.7329, 0.8022], ["H", "1a", 0.6027, 0.153, 0.9955], ["H", "1a", 0.6159, 0.9658, 0.9902], ["H", "1a", 0.6766, 0.7647, 0.4187], ["H", "1a", 0.665, 0.3575, 0.6532], ["H", "1a", 0.6865, 0.0809, 0.6426], ["H", "1a", 0.7013, 0.3694, 0.9002], ["H", "1a", 0.7443, 0.9256, 0.2407], ["H", "1a", 0.7355, 0.5959, 0.2664], ["H", "1a", 0.7685, 0.9722, 0.4678], ["H", "1a", 0.8065, 0.9011, 0.789], ["H", "1a", 0.8004, 0.508, 0.7254], ["H", "1a", 0.8235, 0.7482, 0.0921], ["H", "1a", 0.8595, 0.3489, 0.0885], ["H", "1a", 0.886, 0.7702, 0.5692], ["H", "1a", 0.8893, 0.2991, 0.6218], ["H", "1a", 0.9138, 0.0541, 0.6332], ["H", "1a", 0.9437, 0.5164, 0.9275], ["H", "1a", 0.9466, 0.546, 0.1863], ["H", "1a", 0.9555, 0.5824, 0.4265], ["H", "1a", 1.0081, 0.0446, 0.2581]], "relaxed_in": "r²SCAN+rVV10", "starting_structure": "a measured one from the Crystallography Open Database"}, "ground_state": {"method": "r²SCAN+rVV10", "program": "dft", "energy_above_hull_meV_per_atom": 105, "band_gap_eV": 3.15, "magnetic_order": "none"}, "notes_on_the_results": {"notes": ["The valence bands are as high at the zone-boundary point k = (0.5, 0, 0), to within 0.01 eV.", "Spin–orbit coupling doesn't change the gap in r²SCAN on this structure, and so is taken not to change HSE06's.", "The remaining notes are on the crystal's structure and ground state.", "Its volume ends 7% smaller than in the measured structure from which it began. The calculation leaves out thermal and zero-point expansion."]}, "run_times": {"this_property": ["HSE06 single point with band energies (74 atoms, 8 k-points, bands at 4 k-points): 43 s on 16 vCPUs (Intel Xeon).", "r²SCAN single point, 2 runs (74 atoms): 34 s (18 k-points) and 53 s (64 k-points) on 16 vCPUs (Intel Xeon).", "r²SCAN single point with band energies, 2 runs (74 atoms, 18 k-points): 19 s (bands at 30 k-points) and 80 s (bands at 96 k-points) on 16 vCPUs.", "r²SCAN+SOC single point with band energies (74 atoms, 18 k-points, with a search for the band edges over many further k-points): 3.8 min on 16 vCPUs (Intel Xeon).", "Together these used 2.0 vCPU-hours.", "Of these, the runs added for a study of the band edges with spin–orbit coupling (methods run: r²SCAN, r²SCAN+SOC) used 1.8 vCPU-hours.", "A calculation may also rest on runs that weren't added for it."]}}